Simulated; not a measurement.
{"film": "amorphous In–Ga–Zn oxide (In:Ga:Zn = 2:3:1)", "defect": "one added H", "series": "Added H atoms in amorphous In–Ga–Zn oxide (In:Ga:Zn = 2:3:1), from site to site", "method": "Plane-wave PAW DFT in our DFT code, at the one k-point (¼, ¼, ¼) and at the film's own fixed lattice. r²SCAN found the structures, with the middle of a smooth cutoff at 330 eV in the searches and then at 540 eV. HSE06, DD-PBE0 and HISS are single points at those structures, at 510 eV. DD-PBE0 has 1/ε∞ = 0.282 of exact exchange, by the film's calculated ε∞, and HISS is a double range-separated hybrid. An even number of electrons was relaxed without spin, and then tested for a lower magnetic state in r²SCAN, but in the hybrids only at saddles with a narrow gap. \"HSE06, relaxed\" is no single point, but has each structure converged again in HSE06. At each charge DFT relaxed starting structures about the site, and for a full shell that stayed there a learned potential proposed more. The lowest form at the site was taken, which needn't be the lowest in the cell. Where hops were searched, it then settled, step by step, into any lower minimum that it reaches with its electrons kept, either over less than 0.2 eV or, if that minimum is no hop away, by a way no higher than its lowest hop. Values are for the settled form unless they say otherwise. H was searched throughout one sphere, of radius 3.5 Å about an O, so its forms lie at different places. At +1 it's a hydroxyl. At −1 it was searched as H⁻ on metal, and separately as a hydroxyl beside two electrons that metals trap within 4.2 Å of the H, and a level takes the lower of those in each method unless it says otherwise. That second search mostly began by drawing two metals together as the O between them made way. It had no learned potential, hops or settling, so how fast its form arises is unknown, and charge 0 wasn't started from it. A hop moves an O or H by over 1.5 Å to another site, or changes what an H is bonded to. It keeps any trapped electrons at every minimum and saddle on its way, and in r²SCAN has a barrier back of at least 0.15 eV. Its barrier is r²SCAN's highest saddle over the start, with no zero-point energy or correction for images. Where it has several, those within 0.1 eV of that one were tested too, and some lower ones, as where its prefactor is large. Its rate adds the waiting time over any of them that lengthens the wait by a quarter or more in some method. An untested one may still be the slowest. A rate is along that one way, and counts no time in any minimum but the start. A hop's end may fall further. A single hop may be undone, so these aren't the activation energies of diffusion. Climbing-image nudged elastic bands (NEBs) ran towards the likeliest neighbouring minima. A saddle was sought at each hump, and any that converged was relaxed down both sides, until saddles, or NEBs with no hump, joined the two ends, or a few rounds had run. The lowest hops found are given, with each sort of end in turn. Rates are from harmonic transition-state theory with quantum modes and no thermal expansion, times Skodje and Truhlar's tunnelling factor for a parabolic barrier. A prefactor is one saddle's rate divided by exp(−barrier/kT), so it includes the zero-point energy, which the barrier leaves out. Every method's rate has r²SCAN's prefactor, in which any other mode within 15 cm⁻¹ of zero counts as 15. The modes are the whole cell's, at the lower cutoff. Structures and charges are r²SCAN's. In, Ga and Zn count as bonded to O within 2.65, 2.35 and 2.5 Å, and to H within 2.45, 2.2 and 2.25. A bond to O is broken or made if it passes that by 0.15 Å on both sides. Coordinates are in Å from the O, the vacant site, the H or the middle of two H.", "film's_making": "The film is modelled by 8 cubic, periodic and stoichiometric cells of 174 atoms, with no surface and no hydrogen of their own. A learned potential cooled each from a melt, at 10 K/ps from 1,900 to 700 K, at no pressure. r²SCAN relaxed the cells to zero pressure, though a cube keeps a shear stress of about 1 GPa, and aged them: it put a vacancy (neutral, and +2) or a proton at each O, or a hydride beside each metal atom, relaxed, undid that and relaxed again, and kept any form that was over 0.04 eV lower with no O–O or metal–metal bond. A wider search can still find lower ones. A sputtered or ALD film isn't made so, and its structure may differ.", "known_errors": "At 34 sites r²SCAN's search was repeated with twice the effort and another seed. Of their 50 lowest barriers, 37 stayed within 0.05 eV. The rest moved by a median of 24%, and three several-fold, mostly as the defect began in another form. At the full cutoff and with opposite finite differences, 12 hops' r²SCAN prefactors moved by 0.08 of a decade (root mean square; 20%), but the harmonic approximation itself wasn't tested. Converged again in cells eight times as large, in r²SCAN at the lower cutoff, 61 barriers moved by 0.10 eV (root mean square; 12% of their mean), and most where the defect rearranges the film widely. Nine more had saddles whose filled level lay over r²SCAN's conduction edge or within 0.3 eV of it, and at least four of those ionised. Even with their electrons kept at the defect, the nine fell by 25% on average (17% in HSE06 at those structures), and two by over 75%. At the same structures, 31 r²SCAN barriers differed in VASP by 0.05 eV (root mean square; 6%). Against the RPA at the same structures, 36 barriers of defects with H were on average 12% lower in r²SCAN, and 7 to 8% in HSE06 and DD-PBE0, while HISS's scattered by 12%. For 24 of bare vacancies, the root mean square difference was 5% in HSE06 and DD-PBE0, 10% in r²SCAN and 14% in HISS. ", "lab_check": "We found no measurement of single hops in a film, or of H⁻'s, so only H⁺'s long-range diffusion was tested. For H⁺ in crystalline In₂O₃, HSE06's diffusivity at 450 °C was 6 times the measured one, within our bar of 30 times, but its activation energy was 44% (0.21 eV) too high, which misses our bar of 25%. In amorphous InGaZnO₄, HSE06's diffusivity (a geometric mean of eight cells) was off from four measured ones by a factor of 12 (from the logarithms' root mean square), within the bar of 30, being about 12 times too low at 100 °C and 19 times too high at 400. Its activation energy was 54% (0.44 eV) over the slope through those four, which misses the bar of 25%, and the other methods' were 46 to 68% over. The search was widened after the first comparison, in which HSE06 had a factor of 14 and 61%. The four are from one study, by way of a later paper's figure, of films rich in H whose ratio we took to be 1:1:1, and don't lie on one line: deuterium's slope up to 200 °C is 0.89 eV, and H's from 300 °C is 1.29. In crystalline ZnO, where we set no bar as measured slopes disagree, HSE06's diffusivity at 300 °C was about 85 times two measured ones, which traps may lower. Models of films' anneals and transistors' drift that were built on like calculations have missed their tests against measurements.", "cell": {"atoms": "In24 Ga36 Zn12 O102", "side_Å": 12.95, "film's_density_g/cm³": 5.81}, "site": "cell 3, site 137, an O that was chosen at random, apart from its cell's others", "charges": [{"charge": "+1", "start": {"hydrogen_is": "a hydroxyl", "hydrogen": [{"nearest_O_Å": 0.978, "next_O_Å": 1.95, "between_those_O_Å": 2.87, "nearest_O's_metals": "In at 2.09 Å (6 O), Ga at 2.15 Å (5 O), In at 2.29 Å (6 O)", "Bader_charge_e": 0.62}]}, "search": "18 relaxations at neighbouring places, 20 NEBs and 20 saddles", "hops": [{"hop": "the proton moves to another O", "saddles_on_the_way": 1, "H_moves_Å": [1.59], "film's_change": {"furthest_move": "Zn by 0.51 Å", "move_over_0.5_Å": "1 Zn", "bonds_broken": "1 Zn–O"}, "saddle": {"its_unstable_mode_moves_most": "H", "hydrogen": [{"nearest_O_Å": 1.251, "next_O_Å": 1.31, "between_those_O_Å": 2.56, "nearest_O's_metals": "Ga at 1.84 Å (4 O), Ga at 2.13 Å (5 O), In at 2.37 Å (6 O)", "Bader_charge_e": 0.6}], "atoms_within_3.5_Å_of_the_moving_H_xyz": "H 0.00 0.00 0.00; O 0.63 -0.82 -0.70; O -0.64 0.96 0.61; Ga 1.20 0.39 -1.97; O -1.68 -1.82 0.25; Ga -0.58 -1.84 1.72; O -0.55 0.99 -2.35; O 1.22 -1.49 1.77; In -0.55 2.52 -0.78; O 1.89 1.90 -1.02; Ga 2.05 -2.12 0.22; Ga 0.01 2.03 2.20; In -0.61 -2.67 -1.50; O 1.74 1.55 2.13; Ga -3.28 -0.97 0.01; Ga -2.15 0.08 -2.76", "imaginary_wavenumber_cm⁻¹": 1339}, "end": {"hydrogen_is": "a hydroxyl", "hydrogen": [{"nearest_O_Å": 0.975, "next_O_Å": 2.14, "between_those_O_Å": 2.69, "nearest_O's_metals": "Ga at 1.87 Å (4 O), Ga at 2.25 Å (5 O), In at 2.32 Å (6 O)", "Bader_charge_e": 0.6}]}, "end_over_the_start_eV": {"r²SCAN": 0.06, "HSE06": -0.02, "DD-PBE0": -0.04, "HISS": -0.12, "HSE06, relaxed": 0.0}, "barrier_eV": {"r²SCAN": 0.78, "HSE06": 0.88, "DD-PBE0": 0.93, "HISS": 1.1, "HSE06, relaxed": 0.91}, "barrier's_range_across_methods": {"eV": 0.32, "percent_of_their_mean": 35}, "zero-point_change_eV": -0.16, "rates": {"100 °C": {"prefactor_THz": 8100.0, "log10_of_the_rate_per_second": {"r²SCAN": 5.4, "HSE06": 4.0, "DD-PBE0": 3.3, "HISS": 1.1, "HSE06, relaxed": 3.6}, "range_in_decades": 4.3, "H's_rate_over_D's": 8.5}, "250 °C": {"prefactor_THz": 1000.0, "log10_of_the_rate_per_second": {"r²SCAN": 7.5, "HSE06": 6.5, "DD-PBE0": 6.0, "HISS": 4.5, "HSE06, relaxed": 6.3}, "range_in_decades": 3.1, "H's_rate_over_D's": 3.6}, "400 °C": {"prefactor_THz": 430.0, "log10_of_the_rate_per_second": {"r²SCAN": 8.8, "HSE06": 8.0, "DD-PBE0": 7.7, "HISS": 6.4, "HSE06, relaxed": 7.8}, "range_in_decades": 2.4, "H's_rate_over_D's": 2.6}}}, {"hop": "the proton moves to another O", "saddles_on_the_way": 1, "H_moves_Å": [1.53], "film's_change": {"furthest_move": "Ga by 0.51 Å", "move_over_0.5_Å": "1 Ga", "bonds_made": "1 Ga–O"}, "saddle": {"its_unstable_mode_moves_most": "H", "hydrogen": [{"nearest_O_Å": 1.236, "next_O_Å": 1.27, "between_those_O_Å": 2.43, "nearest_O's_metals": "Ga at 1.95 Å (4 O), Ga at 1.95 Å (4 O), In at 2.35 Å (6 O)", "Bader_charge_e": 0.6}], "atoms_within_3.5_Å_of_the_moving_H_xyz": "H 0.00 0.00 0.00; O 0.15 0.05 -1.23; O -0.01 0.54 1.15; In 0.55 2.09 -0.13; Ga 2.06 -0.37 -1.31; O -0.65 -2.43 0.76; Ga -1.40 -0.70 -2.14; O -2.58 -0.34 -0.72; O 1.86 -1.92 -0.46; O 2.60 1.27 -0.57; Ga -2.33 -1.71 0.65; In -1.90 1.20 2.07; O -1.97 2.34 0.19; Ga 0.97 1.44 2.85; Ga 0.45 -2.49 2.22", "imaginary_wavenumber_cm⁻¹": 1254}, "end": {"hydrogen_is": "a hydroxyl", "hydrogen": [{"nearest_O_Å": 0.981, "next_O_Å": 2.2, "between_those_O_Å": 2.85, "nearest_O's_metals": "Ga at 2.02 Å (4 O), Ga at 2.20 Å (5 O), In at 2.36 Å (6 O)", "Bader_charge_e": 0.6}]}, "end_over_the_start_eV": {"r²SCAN": 0.4, "HSE06": 0.33, "DD-PBE0": 0.32, "HISS": 0.32, "HSE06, relaxed": 0.34}, "barrier_eV": {"r²SCAN": 0.93, "HSE06": 0.89, "DD-PBE0": 0.9, "HISS": 0.94, "HSE06, relaxed": 0.9}, "barrier's_range_across_methods": {"eV": 0.05, "percent_of_their_mean": 5}, "zero-point_change_eV": -0.09, "rates": {"100 °C": {"prefactor_THz": 320.0, "log10_of_the_rate_per_second": {"r²SCAN": 1.9, "HSE06": 2.4, "DD-PBE0": 2.3, "HISS": 1.8, "HSE06, relaxed": 2.4}, "range_in_decades": 0.6, "H's_rate_over_D's": 6.7}, "250 °C": {"prefactor_THz": 71.0, "log10_of_the_rate_per_second": {"r²SCAN": 4.9, "HSE06": 5.2, "DD-PBE0": 5.2, "HISS": 4.8, "HSE06, relaxed": 5.2}, "range_in_decades": 0.4, "H's_rate_over_D's": 3.3}, "400 °C": {"prefactor_THz": 36.0, "log10_of_the_rate_per_second": {"r²SCAN": 6.6, "HSE06": 6.9, "DD-PBE0": 6.8, "HISS": 6.5, "HSE06, relaxed": 6.9}, "range_in_decades": 0.3, "H's_rate_over_D's": 2.5}}}, {"hop": "the proton moves to another O", "saddles_on_the_way": 1, "H_moves_Å": [2.18], "film's_change": {"furthest_move": "O by 0.34 Å"}, "saddle": {"its_unstable_mode_moves_most": "H", "hydrogen": [{"nearest_O_Å": 1.215, "next_O_Å": 1.34, "between_those_O_Å": 2.52, "nearest_O's_metals": "Ga at 1.88 Å (4 O), Ga at 2.09 Å (5 O), In at 2.37 Å (6 O)", "Bader_charge_e": 0.61}], "atoms_within_3.5_Å_of_the_moving_H_xyz": "H 0.00 0.00 0.00; O 0.60 -0.97 0.41; O -0.90 0.98 -0.15; Ga -1.05 -1.84 0.66; O 1.42 1.68 1.24; Ga -0.34 2.13 1.32; O 0.47 -1.27 -2.18; Ga 1.65 -2.13 -0.97; O -2.06 -1.85 -0.84; In 1.98 -0.12 2.14; In -0.81 2.42 -1.70; O 1.47 1.81 -2.05; Ga 0.80 0.28 -3.01; O -1.70 -1.51 2.35; O -1.98 1.41 2.21", "imaginary_wavenumber_cm⁻¹": 1233}, "end": {"hydrogen_is": "a hydroxyl", "hydrogen": [{"nearest_O_Å": 0.982, "next_O_Å": 2.05, "between_those_O_Å": 2.73, "nearest_O's_metals": "Ga at 1.91 Å (4 O), Ga at 2.07 Å (5 O), In at 2.45 Å (6 O)", "Bader_charge_e": 0.62}]}, "end_over_the_start_eV": {"r²SCAN": 0.4, "HSE06": 0.39, "DD-PBE0": 0.4, "HISS": 0.43, "HSE06, relaxed": 0.39}, "barrier_eV": {"r²SCAN": 1.03, "HSE06": 1.08, "DD-PBE0": 1.12, "HISS": 1.24, "HSE06, relaxed": 1.1}, "barrier's_range_across_methods": {"eV": 0.22, "percent_of_their_mean": 19}, "zero-point_change_eV": -0.14, "rates": {"100 °C": {"prefactor_THz": 5600.0, "log10_of_the_rate_per_second": {"r²SCAN": 1.9, "HSE06": 1.1, "DD-PBE0": 0.6, "HISS": -1.1, "HSE06, relaxed": 0.9}, "range_in_decades": 2.9, "H's_rate_over_D's": 6.8}, "250 °C": {"prefactor_THz": 1000.0, "log10_of_the_rate_per_second": {"r²SCAN": 5.1, "HSE06": 4.6, "DD-PBE0": 4.2, "HISS": 3.0, "HSE06, relaxed": 4.5}, "range_in_decades": 2.1, "H's_rate_over_D's": 3.4}, "400 °C": {"prefactor_THz": 490.0, "log10_of_the_rate_per_second": {"r²SCAN": 7.0, "HSE06": 6.6, "DD-PBE0": 6.3, "HISS": 5.4, "HSE06, relaxed": 6.5}, "range_in_decades": 1.6, "H's_rate_over_D's": 2.6}}}]}, {"charge": "−1", "start": {"hydrogen_is": "H on metal", "hydrogen": [{"nearest_O_Å": 2.741, "its_metals": "Zn at 1.60 Å (3 O), Zn at 1.77 Å (4 O)", "Bader_charge_e": -0.42}]}, "search": "22 relaxations at neighbouring places, 24 NEBs and 30 saddles", "hops": [{"hop": "H moves among the metals", "saddles_on_the_way": 2, "at_the_highest": "a rearrangement on the way", "H_moves_Å": [2.44], "film's_change": {"furthest_move": "O by 2.01 Å", "move_over_0.5_Å": "2 O, 1 In and 1 Ga", "bonds_broken": "2 Ga–O", "bonds_made": "1 In–O, 1 Ga–O and 2 Zn–O"}, "saddle": {"its_unstable_mode_moves_most": "O", "hydrogen": [{"nearest_O_Å": 2.548, "its_metals": "Zn at 1.62 Å (3 O), Zn at 1.68 Å (3 O)", "Bader_charge_e": -0.41}], "moving_O's_metals": "Ga at 1.86 Å (4 O), In at 2.02 Å (4 O)", "atoms_within_3.5_Å_of_the_moving_O_xyz": "O 0.00 0.00 0.00; Ga -0.59 1.55 0.85; In -0.17 -1.93 -0.56; H -1.09 0.05 -2.31; Zn 0.20 1.12 -2.34; Zn -2.33 0.55 -1.40; O 2.63 0.69 0.63; Ga 1.69 0.28 2.22; O -2.44 1.27 0.61; O 0.09 1.21 2.54; O 0.34 2.81 -0.10; O 1.35 -1.64 -2.03; Ga 2.09 2.28 -0.21; Zn 2.82 -0.34 -1.50; O 2.04 1.67 -1.94; O 1.78 -1.54 2.46; O -2.15 -2.68 -0.48; O -0.86 -2.77 1.93", "imaginary_wavenumber_cm⁻¹": 104}, "end": {"hydrogen_is": "H on metal", "hydrogen": [{"nearest_O_Å": 2.284, "its_metals": "Ga at 1.79 Å (4 O), In at 1.81 Å (4 O)", "Bader_charge_e": -0.47}]}, "end_over_the_start_eV": {"r²SCAN": -0.16, "HSE06": -0.21, "DD-PBE0": -0.23, "HISS": -0.26, "HSE06, relaxed": -0.2}, "barrier_eV": {"r²SCAN": 0.41, "HSE06": 0.38, "DD-PBE0": 0.38, "HISS": 0.37, "HSE06, relaxed": 0.38}, "barrier's_range_across_methods": {"eV": 0.04, "percent_of_their_mean": 11}, "zero-point_change_eV": -0.01, "other_saddles_that_slow_it": [{"over_r²SCAN's_highest_eV": {"r²SCAN": -0.02, "HSE06": -0.02, "DD-PBE0": -0.01, "HISS": 0.03}, "imaginary_wavenumber_cm⁻¹": 62, "zero-point_change_eV": -0.03, "prefactor_THz": {"100 °C": 73.0, "250 °C": 69.0, "400 °C": 68.0}}], "rates": {"100 °C": {"prefactor_THz": 31.0, "log10_of_the_rate_per_second": {"r²SCAN": 7.9, "HSE06": 8.2, "DD-PBE0": 8.2, "HISS": 8.2, "HSE06, relaxed": 8.2}, "range_in_decades": 0.4, "H's_rate_over_D's": 0.9}, "250 °C": {"prefactor_THz": 33.0, "log10_of_the_rate_per_second": {"r²SCAN": 9.5, "HSE06": 9.7, "DD-PBE0": 9.7, "HISS": 9.7, "HSE06, relaxed": 9.7}, "range_in_decades": 0.2, "H's_rate_over_D's": 1.0}, "400 °C": {"prefactor_THz": 34.0, "log10_of_the_rate_per_second": {"r²SCAN": 10.3, "HSE06": 10.5, "DD-PBE0": 10.5, "HISS": 10.5, "HSE06, relaxed": 10.5}, "range_in_decades": 0.2, "H's_rate_over_D's": 1.0}}, "notes": ["Its rates, and H's over D's (in r²SCAN), count the other saddle given too, while the barrier and the prefactor beside them are those of r²SCAN's highest alone. A height over it is from single points at both saddles, as the search left them, with spin tested only at a narrow gap. Relaxed HSE06 takes HSE06's."]}, {"hop": "from H on metal to a hydroxyl", "saddles_on_the_way": 1, "H_moves_Å": [2.23], "film's_change": {"furthest_move": "Ga by 0.81 Å", "move_over_0.5_Å": "1 Ga and 1 In", "bonds_broken": "1 Ga–O", "bonds_made": "1 Ga–O"}, "saddle": {"its_unstable_mode_moves_most": "H", "hydrogen": [{"nearest_O_Å": 1.461, "its_metals": "Zn at 1.84 Å (3 O), Zn at 1.85 Å (3 O)", "Bader_charge_e": -0.03}], "atoms_within_3.5_Å_of_the_moving_H_xyz": "H 0.00 0.00 0.00; O 0.48 -0.56 1.26; Zn -1.73 0.25 -0.58; Zn 0.49 0.90 -1.54; In 0.28 -2.41 0.41; O -2.02 0.98 1.43; O 0.76 2.48 0.78; Ga -0.40 1.82 1.99; O 1.67 -2.03 -1.19; Ga 2.48 1.97 0.49; O 2.99 0.30 1.16; O 2.24 1.99 -1.34; Ga 1.81 -0.12 2.74; Zn 3.19 -0.89 -0.66; O 1.41 0.11 -3.13; O -2.60 1.97 -1.08", "imaginary_wavenumber_cm⁻¹": 1158}, "end": {"hydrogen_is": "a hydroxyl", "hydrogen": [{"nearest_O_Å": 0.971, "next_O_Å": 1.96, "between_those_O_Å": 2.87, "nearest_O's_metals": "Ga at 2.02 Å (5 O), In at 2.16 Å (4 O)", "Bader_charge_e": 0.55}], "trapped_electrons": {"of_the_highest_filled_level": "Zn with 3 O has 22% (and gains 0.62 e), Zn with 4 O has 11% (and gains 0.26 e), In with 4 O has 10% (and gains 0.30 e)", "closest_of_those_metals": "Zn–Zn at 2.54 Å, against 2.95 in the perfect film"}}, "end_over_the_start_eV": {"r²SCAN": -0.16, "HSE06": -0.2, "DD-PBE0": -0.17, "HISS": -0.01, "HSE06, relaxed": -0.21}, "barrier_eV": {"r²SCAN": 0.92, "HSE06": 1.0, "DD-PBE0": 1.05, "HISS": 1.25, "HSE06, relaxed": 1.01}, "barrier's_range_across_methods": {"eV": 0.32, "percent_of_their_mean": 31}, "zero-point_change_eV": -0.1, "rates": {"100 °C": {"prefactor_THz": 530.0, "log10_of_the_rate_per_second": {"r²SCAN": 2.2, "HSE06": 1.2, "DD-PBE0": 0.5, "HISS": -2.1, "HSE06, relaxed": 1.1}, "range_in_decades": 4.3, "H's_rate_over_D's": 3.4}, "250 °C": {"prefactor_THz": 180.0, "log10_of_the_rate_per_second": {"r²SCAN": 5.3, "HSE06": 4.6, "DD-PBE0": 4.1, "HISS": 2.3, "HSE06, relaxed": 4.5}, "range_in_decades": 3.1, "H's_rate_over_D's": 2.2}, "400 °C": {"prefactor_THz": 120.0, "log10_of_the_rate_per_second": {"r²SCAN": 7.1, "HSE06": 6.6, "DD-PBE0": 6.2, "HISS": 4.7, "HSE06, relaxed": 6.5}, "range_in_decades": 2.4, "H's_rate_over_D's": 1.8}}}]}], "note_on_the_runs": "A run of rough relaxations has up to four, with the time of all and the steps of the longest.", "run_times": ["rough r²SCAN relaxations of a search, in our DFT code, 11 runs (175 atoms): 81 to 439 s each on 8 vCPUs (AMD EPYC).", "rough r²SCAN bands, with their saddles and descents, in our DFT code, 44 runs (175 atoms): 120 to 5,113 s each on 8 vCPUs (AMD EPYC, Intel Xeon).", "r²SCAN saddle search and single point, in our DFT code, 5 runs (175 atoms): 272 to 1,296 s each on 8 vCPUs (AMD EPYC, Intel Xeon).", "single points in HSE06, DD-PBE0, HISS, with the search for lower states, in our DFT code, 8 runs (175 atoms): 41 to 67 s each on one H100.", "HSE06 saddle search and single point, in our DFT code, 3 runs (175 atoms): 31 to 65 s each on one H100.", "r²SCAN relaxation and single point, in our DFT code, 5 runs (175 atoms): 186 to 794 s each on 8 vCPUs (AMD EPYC, Intel Xeon).", "HSE06 relaxation and single point, in our DFT code, 5 runs (175 atoms): 24 to 35 s each on one H100.", "the whole cell's rough r²SCAN force constants, by finite differences, in our DFT code, 8 runs (175 atoms): 187 to 264 s each on one H100.", "single points in HSE06, DD-PBE0, HISS, with the search for lower states, in our DFT code, 2 runs (175 atoms): 717 to 871 s each on 16 vCPUs (AMD EPYC).", "HSE06 saddle search and single point, in our DFT code, 2 runs (175 atoms): 3,060 to 3,461 s each on 16 vCPUs (Intel Xeon).", "single points in r²SCAN, HSE06, DD-PBE0, HISS, with the search for lower states, in our DFT code, 2 runs (175 atoms): 43 to 46 s each on one H100."]}